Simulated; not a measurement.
{"formula": "C6H6ClNO2", "space_group": "P2_1/c", "property": "electric field gradients and quadrupole couplings", "method": {"name": "r²SCAN+rVV10", "program": "dft", "known_error": "In our tests on 74 crystals, 83 quadrupole couplings of various elements lay typically 10% from the measured ones, and within 25% four times in five, though small ones can be far off."}, "notes": ["The gradients are for atoms at rest. Vzz is the tensor's principal value of largest size. A coupling is the size of eQVzz/h, for the isotope's tabulated quadrupole moment Q (Stone, IAEA, INDC(NDS)-0833, 2021). A site's number counts its element's sites in the structure's order.", "Our tests had no ²H, and no ¹⁴N in a molecule. Where water or a CH₃, NH₃ or NH₄ group turns, a measured coupling is an average, and can be far smaller.", "The remaining notes are on the crystal's structure and ground state.", "In a crystal of molecules, the gap in r²SCAN+rVV10 was typically 35 to 45% narrower than by G₀W₀ in our tests."], "caution": "Some of these results are doubtful; see the notes after them.", "structure": {"cell": {"a": 11.907, "b": 6.604, "c": 8.311, "beta": 90.04}, "sites": [["C", "4e", 0.0893, 0.1402, 0.338], ["C", "4e", 0.1466, 0.0053, 0.4422], ["C", "4e", 0.1969, 0.7063, 0.5428], ["C", "4e", 0.2352, 0.0407, 0.5504], ["C", "4e", 0.2672, 0.6487, 0.1111], ["C", "4e", 0.3861, 0.2395, 0.0117], ["H", "4e", 0.065, 0.7306, 0.3724], ["H", "4e", 0.1095, 0.1978, 0.8494], ["H", "4e", 0.1952, 0.5446, 0.5617], ["H", "4e", 0.3765, 0.241, 0.881], ["H", "4e", 0.4131, 0.0904, 0.052], ["H", "4e", 0.447, 0.1458, 0.5486], ["O", "4e", 0.0205, 0.0813, 0.2365], ["O", "4e", 0.279, 0.2242, 0.5868], ["N", "4e", 0.1259, 0.6995, 0.9425], ["Cl", "4e", 0.3773, 0.6982, 0.2383]], "relaxed_in": "r²SCAN+rVV10", "starting_structure": "a measured one from the Crystallography Open Database"}, "values": {"sites": {"C1": {"Vzz_1e21_V_per_m2": 4.58, "asymmetry": 0.4}, "C2": {"Vzz_1e21_V_per_m2": 1.77, "asymmetry": 0.72}, "C3": {"Vzz_1e21_V_per_m2": -2.21, "asymmetry": 0.44}, "C4": {"Vzz_1e21_V_per_m2": -2.31, "asymmetry": 0.72}, "C5": {"Vzz_1e21_V_per_m2": 3.47, "asymmetry": 0.25}, "C6": {"Vzz_1e21_V_per_m2": 4.77, "asymmetry": 0.04}, "H1": {"Vzz_1e21_V_per_m2": 2.42, "asymmetry": 0.17, "isotope": "2H", "quadrupole_coupling_size_MHz": 0.167, "highest_NQR_line_MHz": 0.133}, "H2": {"Vzz_1e21_V_per_m2": 2.56, "asymmetry": 0.04, "isotope": "2H", "quadrupole_coupling_size_MHz": 0.177, "highest_NQR_line_MHz": 0.134}, "H3": {"Vzz_1e21_V_per_m2": 2.83, "asymmetry": 0.09, "isotope": "2H", "quadrupole_coupling_size_MHz": 0.196, "highest_NQR_line_MHz": 0.151}, "H4": {"Vzz_1e21_V_per_m2": 2.68, "asymmetry": 0.09, "isotope": "2H", "quadrupole_coupling_size_MHz": 0.185, "highest_NQR_line_MHz": 0.143}, "H5": {"Vzz_1e21_V_per_m2": 2.76, "asymmetry": 0.09, "isotope": "2H", "quadrupole_coupling_size_MHz": 0.19, "highest_NQR_line_MHz": 0.147}, "H6": {"Vzz_1e21_V_per_m2": 2.71, "asymmetry": 0.08, "isotope": "2H", "quadrupole_coupling_size_MHz": 0.187, "highest_NQR_line_MHz": 0.144}, "O1": {"Vzz_1e21_V_per_m2": -15.8, "asymmetry": 0.06, "isotope": "17O", "quadrupole_coupling_size_MHz": 9.8, "highest_NQR_line_MHz": 2.94}, "O2": {"Vzz_1e21_V_per_m2": -19.3, "asymmetry": 0.89, "isotope": "17O", "quadrupole_coupling_size_MHz": 12.0, "highest_NQR_line_MHz": 3.23}, "N": {"Vzz_1e21_V_per_m2": -3.83, "asymmetry": 0.8, "isotope": "14N", "quadrupole_coupling_size_MHz": 1.89, "highest_NQR_line_MHz": 1.79}, "Cl": {"Vzz_1e21_V_per_m2": 35.9, "asymmetry": 0.04, "Vzz_axis": "towards a neighbouring C", "isotope": "35Cl", "quadrupole_coupling_size_MHz": 70.9, "highest_NQR_line_MHz": 35.5}}}, "ground_state": {"method": "r²SCAN+rVV10", "program": "dft", "energy_above_hull_meV_per_atom": 350, "magnetic_order": "none"}, "notes_on_the_results": {"notes": ["Among the atoms of Cl, Vzz lies along 2 different directions.", "By Löwdin's projections, Cl's p orbital along the axis of Vzz holds 1.27 electrons, and the two across it 1.94 each on average. These counts move charge from anions to cations, so they compare only between sites with like neighbours, and to about 0.03 electron. In our tests such counts followed large changes of a gradient, but not always those of about 10%.", "Where the asymmetry is near 1, Vzz's sign and axis say little.", "The remaining notes are on the crystal's structure and ground state.", "Its volume ends 9% smaller than in the measured structure from which it began. The calculation leaves out thermal and zero-point expansion.", "Another structure of this formula, a measured one (COD 2200033) in space group P2_1/m, made of separate Cl and C₆H₆O₂N groups, lies 153 meV per atom below the crystal."]}, "run_times": {"this_property": ["r²SCAN+rVV10 single point with electric field gradients (64 atoms, 72 k-points): 31 s on 16 vCPUs (Intel Xeon).", "r²SCAN+rVV10 single point (64 atoms, 72 k-points): 49 s on 16 vCPUs (Intel Xeon).", "Together these used 21 vCPU-minutes."]}}